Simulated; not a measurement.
{"formula": "SrAu4Ge3", "space_group": "P4/mmm", "property": "orbital make-up of the electronic states", "method": {"name": "r²SCAN, with Löwdin's projections of the states", "program": "our DFT code", "known_error": "In our tests on 61 crystals, our DFT code and VASP agreed within 0.05 eV on a centre and 1 point on a share nine times in ten, but another choice of orbitals often changes a share by 10 to 60% of itself, and typically moves a centre by 0.1 eV, or by 0.3 for an early metal's d and 0.7 for a metal's p."}, "notes": ["Our DFT code projects the states on free atoms' orbitals, made orthogonal by Löwdin's method, and our own script averages over energy, so counts and shares are approximate.", "A shell's centre is the mean energy of the middle 80% of its filled states, over all its element's atoms, and its marks are the means around their 10% and 90% points. Its count includes its share of the bonds, so a formally empty shell has one too.", "Energies are from the Fermi level, and states are counted down to −12 eV, or −17 for Ge 4s and Ge 4p. A shell may have gaps between its marks, so its centre is a mean and needn't be a level. Weight in a distant band can pull a mark far out, and the centre too.", "Densities of states are of both spins, and are converged to about 5%, except beside narrow peaks and in dips. Those at the Fermi level are averaged over about 0.1 eV, so beside a steep edge they take in its tail.", "The rest of the states lies in shells that aren't named, such as most elements' outer s, or in no orbital, as between the atoms. Most metals' empty p shells aren't projected on, so their neighbours' counts and shares take in part of that weight.", "The empty d shell of Sr is projected on for the shares, and not for the counts.", "The d shell of Sr is wide enough to take in part of the neighbours' states, so its weight at the Fermi level can be too high.", "These states are calculated without spin–orbit coupling, which would split Au 5d."], "structure": {"cell": {"a": 4.573, "c": 7.94}, "sites": [["Sr", "1a", 0, 0, 0], ["Au", "4i", 0, 0.5, 0.3131], ["Ge", "1b", 0, 0, 0.5], ["Ge", "2h", 0.5, 0.5, 0.1595]], "relaxed_in": "r²SCAN", "starting_structure": "a calculated one from the Alexandria database"}, "values": {"filled_shells": {"Au 5d": {"electrons_per_atom": 9.7, "centre_eV": -4.84, "lower_mark_eV": -6.1, "upper_mark_eV": -3.2}, "Ge 4s": {"electrons_per_atom": 1.6, "centre_eV": -8.78, "lower_mark_eV": -10.9, "upper_mark_eV": -2.0}, "Ge 4p": {"electrons_per_atom": 3.1, "centre_eV": -3.63, "lower_mark_eV": -6.8, "upper_mark_eV": -0.6}}, "states_at_the_fermi_level_per_eV_per_atom": 0.34, "mean_states_per_eV_per_atom_in_ranges_from_the_fermi_level": {"−1.5 to 0 eV": 0.38, "−0.3 to 0 eV": 0.37, "0 to 0.3 eV": 0.34, "0 to 1.5 eV": 0.29}, "shares_at_the_fermi_level_percent": {"Ge 4p": 48, "Au 5d": 18, "Sr 4d": 12, "Ge 4s": 8, "the rest": 15}, "states_at_the_fermi_level_per_eV_per_atom_of_its_element": {"Sr 4d": 0.31, "Au 5d": 0.12, "Ge 4s": 0.074, "Ge 4p": 0.43}}, "ground_state": {"method": "r²SCAN", "program": "our DFT code", "energy_above_hull_meV_per_atom": 64, "magnetic_order": "none"}, "notes_on_the_results": {"notes": ["Within 1.5 eV of the Fermi level the density of states, per eV and atom and averaged over about 0.1 eV, is highest (0.42) at −0.30 eV. Within 1.5 eV of the Fermi level it is lowest (0.19) at +1.35 eV."]}, "run_times": {"this_property": ["Our DFT code, r²SCAN single point with density of states, 2 runs (8 atoms, 320 k-points, 1,764-point k-mesh for the density of states): 13 s each on 16 vCPUs (AMD EPYC).", "Of these, the runs added for the analysis of the shells (methods run: r²SCAN) used 3.5 vCPU-minutes.", "Of these, the runs added for the analysis of the Fermi level (methods run: r²SCAN) used 3.5 vCPU-minutes.", "A calculation may also rest on runs that weren't added for it."]}}